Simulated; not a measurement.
{"formula": "TmAu3Al7", "space_group": "R-3c", "property": "electric field gradients and quadrupole couplings", "method": {"name": "r²SCAN", "program": "our DFT code", "known_error": "These runs use's own PAW data, which differ from the ground state's."}, "notes": ["The gradients are for atoms at rest. Vzz is the tensor's principal value of largest size. A coupling is the size of eQVzz/h, for the isotope's tabulated quadrupole moment Q (Stone, IAEA, INDC(NDS)-0833, 2021). A site's number counts its element's sites in the structure's order.", "Spin–orbit coupling is left out, which can move the gradients at and beside Au. In our tests it moved some heavy elements' by next to nothing, and Bi's in Bi₂Se₃ by over half.", "In our tests on five metals of lanthanides with 4f in the core, each relaxed in both codes, our DFT code's and VASP's gradients at atoms other than the lanthanide and Pt differed by up to a quarter, and small ones and their asymmetries by more.", "Any hyperfine field from the 4f moments of Tm is left out.", "The remaining notes are on the crystal's structure and ground state.", "Tm is calculated as trivalent, with its 4f electrons held in the core, so their moment and levels are left out. Its PAW file is pslibrary's, regenerated with an added f projector that was set by agreement with VASP.", "The ground state's values with spin–orbit coupling are our DFT code's without it, plus the changes that VASP finds in r²SCAN, since our DFT code can't add it with our PAW files that hold 4f electrons in the core."], "caution": "Some of these results are doubtful; see the notes after them.", "values": {"sites": {"Tm": {"Vzz_1e21_V_per_m2": null}, "Au": {"Vzz_1e21_V_per_m2": -5.97, "asymmetry": 0.83, "Vzz_axis": "along c", "isotope": "197Au", "quadrupole_coupling_size_MHz": 78.9, "highest_NQR_line_MHz": 43.8}, "Al1": {"Vzz_1e21_V_per_m2": -0.68, "asymmetry": 0.0, "isotope": "27Al", "quadrupole_coupling_size_MHz": 2.4, "highest_NQR_line_MHz": 0.72}, "Al2": {"Vzz_1e21_V_per_m2": 2.24, "asymmetry": 0.49, "isotope": "27Al", "quadrupole_coupling_size_MHz": 7.95, "highest_NQR_line_MHz": 2.29}}}, "structure": {"cell": {"a": 8.026, "c": 20.908}, "sites": [["Tm", "6b", 0, 0, 0], ["Au", "18e", 0.3261, 0, 0.25], ["Al", "6a", 0, 0, 0.25], ["Al", "36f", 0.0099, 0.2052, 0.1372]], "relaxed_in": "r²SCAN", "starting_structure": "a measured one from the Crystallography Open Database"}, "ground_state": {"method": "r²SCAN", "program": "our DFT code", "energy_above_hull_meV_per_atom": 0, "magnetic_order_without_4f_moments": "none"}, "notes_on_the_results": {"notes": ["In 10²¹ V/m², Vzz comes out as +3.55 (asymmetry 0.00) at Tm. That isn't given as a value, since the 4f electrons are frozen as a round shell, which leaves out their own gradient.", "At Au, a coarser mesh of k-points changes the gradient by 8%.", "By Löwdin's projections in our DFT code, Au's d orbitals hold 9.48 electrons, and dxy + dx²−y² − (dxz + dyz)/2 − dz² is +0.01, with z along the axis of Vzz. These counts move charge from anions to cations, so they compare only between sites with like neighbours, and to about 0.03 electron. A positive imbalance makes Vzz more positive, but uneven p orbitals, which aren't counted, often outweigh it.", "The gradient at Au is less sure than the known error says. Those of linear gold(I) were 11 to 38% too small, and those of square-planar gold(III) up to 1.9 mm/s off, most of all where the measured one is near zero.", "At Al1 and Al2, a coarser mesh of k-points may change the gradient by up to a quarter, or by 0.04 × 10²¹ V/m² where it is small.", "Where the asymmetry is near 1, Vzz's sign and axis say little."]}, "run_times": {"this_property": ["Our DFT code, r²SCAN single point with electric field gradients (22 atoms, 8×8×8 k-mesh): 2.9 min on 4 vCPUs (Intel Xeon).", "Our DFT code, r²SCAN single point with electric field gradients on a coarser k-mesh as a check (22 atoms, 6×6×6 k-mesh): 23 s on 4 vCPUs (Intel Xeon).", "Our DFT code, r²SCAN single point (22 atoms, 6×6×6 k-mesh): 15 s on 16 vCPUs (AMD EPYC).", "Together these used 17 vCPU-minutes."]}}